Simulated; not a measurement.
{"formula": "Rb3Na2ZnF9", "space_group": "P-3m1", "property": "magnetocrystalline anisotropy and orbital moments", "method": {"name": "r²SCAN with spin–orbit coupling, by second variation with a local stand-in for r²SCAN's exchange–correlation kernel in the spins' response", "program": "dft", "known_error": "On 20 ferromagnetic metals in our tests, given their measured structures and orders, it had the measured easy direction for 15 and the anisotropy constant within a factor of two for 10, but another order can reverse its sign."}, "notes": ["These values belong to the calculated collinear order, which may well not be the real one, and another order would have others.", "The finest k-mesh has 1,920 points, with 131 empty bands and a smearing of 0.1 eV.", "An element's sites are numbered as they come in the structure.", "The remaining notes are on the crystal's structure and ground state.", "Without a U, r²SCAN can turn an insulating oxide or halide with moments into a metal.", "r²SCAN can give a metal moments that are too large, or that the real one lacks, and can choose the wrong order."], "caution": "The crystal's structure or ground state is in some doubt; see the notes after the results.", "values": {"anisotropy_constant_MJ_per_m3": null}, "structure": {"cell": {"a": 5.954, "c": 7.513}, "sites": [["Rb", "1a", 0, 0, 0], ["Rb", "2d", "1/3", "2/3", 0.3195], ["Na", "2d", "1/3", "2/3", 0.8161], ["Zn", "1b", 0, 0, 0.5], ["F", "3e", 0.5, 0, 0], ["F", "6i", 0.1527, 0.8473, 0.6465]], "relaxed_in": "r²SCAN", "starting_structure": "a calculated one from the Alexandria database"}, "ground_state": {"method": "r²SCAN", "program": "dft", "energy_above_hull_meV_per_atom": 34, "magnetic_order": "ferromagnetic"}, "notes_on_the_results": {"notes": ["None of the figures below is given as a value, since it is an oxide or a halide that comes out as a metal, which is often false and then spoils the anisotropy.", "Spin–orbit coupling is added to the collinear state by second variation. In r²SCAN the spin moments within atomic spheres are Zn 0.33, F1 0.25, F2 0.15 μB. The net spin moment gives μ₀M = 0.10 T.", "The easy axis comes out as c. Spins at right angles to it, along a, cost 0.195 meV per magnetic atom more, so K = 0.135 MJ/m³, to within about 0.016 from the k-points and their smearing.", "Orbital moments within atomic spheres, in second variation, with the spins along c and then along a, and positive where parallel to the atom's spin: Zn 0.023 and 0.022; F1 0.015 and 0.006 μB.", "The remaining notes are on the crystal's structure and ground state.", "The Zn ions lie on a symmetry axis and, by a rough count from the net moment, may have their d level partly filled. Uniform strains that split it led to no clearly lower state, but no run started from a Jahn–Teller distortion that alternates from ion to ion. So r²SCAN could have missed a gap that needs such a distortion, or an order of the orbitals or charges.", "The ground state's Fermi level lies about 0.2 eV below a gap of about 7.1 eV, with 2 holes between them for every 15 atoms."]}, "run_times": {"this_property": ["r²SCAN single point with force-theorem magnetic anisotropy, 2 runs (15 atoms, 240 k-points, spin-polarised): 37 s and 2.3 min (1,920-point k-mesh for the non-self-consistent bands) on 16 vCPUs (Intel Xeon).", "pymatgen, Ewald sums of magnetic dipoles: 2 s on 4 vCPUs (AMD EPYC).", "Together these used 47 vCPU-minutes."]}}